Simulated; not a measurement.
{"formula": "DyCo3B2", "space_group": "P6/mmm", "property": "magnetic ordering temperature, exchange couplings and magnons", "method": {"name": "r²SCAN linear response, with a classical Monte Carlo", "program": "Our DFT code and UppASD 6.0.2"}, "notes": ["The spins are turned slightly, with all the electrons free to relax, and the energy is mapped on E = −Σ J e·e over pairs of unit vectors, so a positive J favours parallel spins.", "The model leaves out anisotropy, which can hold a collinear order against a small gain.", "The Curie–Weiss temperature is much rougher than an ordering temperature, and can have the wrong sign where couplings compete.", "A coupling's neighbours are the number of such pairs that an atom of its first site has, on average.", "The remaining notes are on the crystal's structure and ground state.", "Dy is calculated as trivalent, with its 4f electrons held in the core, so their moment and levels are left out. Its PAW file is pslibrary's, regenerated with an added f projector that was set by agreement with VASP.", "r²SCAN puts the magnetic metals Cr, Fe and Co too low in energy beside many of their compounds, so one that has been made can seem unstable, most of all where that element is among its competing phases.", "r²SCAN can give a metal moments that are too large, or that the real one lacks, and can choose the wrong order."], "caution": "Some of these results are doubtful; see the notes after them.", "values": {"neel_temperature_without_4f_moments_K": null, "mean_field_temperature_without_4f_moments_K": null, "curie_weiss_temperature_without_4f_moments_K": 30, "model_keeps_the_order": false, "magnon_bandwidth_meV": null, "mean_spins_with_what_they_induce_μB": {"Co": 0.44}, "chief_couplings": [{"pair": "Co–Co", "distance_Å": 2.51, "neighbours": 4, "spins": "67% opposed", "J_meV": -6.2}, {"pair": "Co–Co", "distance_Å": 2.94, "neighbours": 2, "spins": "parallel", "J_meV": 23.4}, {"pair": "Co–Co", "distance_Å": 3.86, "neighbours": 8, "spins": "67% opposed", "J_meV": {"from": -1.7, "to": -1.3}}, {"pair": "Co–Co", "distance_Å": 5.02, "neighbours": 4, "spins": "67% opposed", "J_meV": -2.3}, {"pair": "Co–Co", "distance_Å": 5.02, "neighbours": 2, "spins": "67% opposed", "J_meV": -0.1}, {"pair": "Co–Co", "distance_Å": 5.82, "neighbours": 8, "spins": "67% opposed", "J_meV": -0.6}, {"pair": "Co–Co", "distance_Å": 5.82, "neighbours": 4, "spins": "67% opposed", "J_meV": -0.2}, {"pair": "Co–Co", "distance_Å": 5.87, "neighbours": 2, "spins": "parallel", "J_meV": 7.0}]}, "structure": {"cell": {"a": 5.022, "c": 2.936}, "sites": [["Dy", "1a", 0, 0, 0], ["Co", "3g", 0.5, 0, 0.5], ["B", "2c", "1/3", "2/3", 0]], "relaxed_in": "r²SCAN", "starting_structure": "a measured one from the Crystallography Open Database"}, "measured": ["The measured Curie temperature of its Dy atoms is 20.6 K, by ac susceptibility, on a polycrystal (Malik et al., 1984). The calculation holds the 4f electrons of Dy in the core, and so leaves out their moments."], "ground_state": {"method": "r²SCAN", "program": "our DFT code", "energy_above_hull_meV_per_atom": 20, "magnetic_order_without_4f_moments": "antiferromagnetic", "kind_of_order_is_decided_in_this_method": null}, "notes_on_the_results": {"notes": ["The state that began with all its spins parallel has moments of quite other sizes, and lies 16 meV per spin above this order in r²SCAN, which is far less than in the model. So its spins don't follow the model, and none of these values can be relied on.", "In this calculation it is a metal. The 4f spins of Dy are left out, since those electrons are held in the core. So these results are for the other spins alone. In the real crystal the 4f spins couple to those, which can change the order, its temperature and its magnons, most where the other spins' own couplings are weak.", "All of one atom's couplings add up to: Co +76.4 meV. In such a sum each counts as positive where it favours this order. The model fades them out between 12 and 24 Å, and each sum is of the faded ones, though the chief couplings are given whole. In the model, parallel spins lie 35 meV per spin above this order, with the structure held.", "Cooled in UppASD, the model ends in a spiral or canted state, 1.6 meV per spin below this order. That gain is 3.9% of the cooled state's energy. In that state the Co–Co pairs at 2.51 Å that are parallel in this order have a mean cosine of −0.50, and the Co–Co pairs at 2.51 Å that are opposed in this order have a mean cosine of −0.50.", "In a classical Monte Carlo (UppASD) the cooled state orders at 153 K, against 311 K in mean field. Since that state isn't the collinear order that was calculated, neither of its temperatures is given as a value. Couplings from small turns may not hold so far from the calculated order, so they suggest only that turning some spins would lower it. Moments this small change their size as they turn, which the model leaves out, so the temperatures may be wrong by a factor of two or more.", "The response is on a k-mesh of 850 points, with a smearing of 0.1 eV.", "A metal's distant couplings converge slowly. In our test on 142 metals of up to 16 atoms, by the force theorem, a k-mesh 1.5 times as fine, with the couplings faded out by 36 Å, changed the mean-field temperature by a median 1%. It changed those stiffnesses and magnon speeds that we would give as values by a median 3%, and one in ten by over 14%, and it reversed the order's stability against small turns in 9 of the metals.", "The remaining notes are on the crystal's structure and ground state.", "Whether the kind of order is decided isn't given, since it didn't pass our checks."]}, "run_times": {"this_property": ["Our DFT code, r²SCAN single point (12 atoms, 112 k-points, spin-polarised, light settings): 9 s on 4 vCPUs (AMD EPYC).", "Our DFT code, r²SCAN single point with exchange couplings (12 atoms, 850 k-points, spin-polarised): 26 min on 16 vCPUs (Intel Xeon).", "UppASD, classical Heisenberg Monte Carlo temperature scan with the model's ground state (6 spins and 8,124 couplings per cell, supercells of some thousands of spins): 16 min on 4 vCPUs (AMD EPYC).", "Together these used 7.9 vCPU-hours."]}}